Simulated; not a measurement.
{"series": "Re in the voids of amorphous W–N", "what_changes": "the share of N", "about": "These values are gathered from the members' own records, and the series may have further members that aren't given here. A pair of members is compared in the methods that have both. The methods disagree on it if two put it in opposite orders, each by more than any stated margin, and it's otherwise too close to tell if one is within that margin. Signs are counted likewise. A percentage is null where the mean size is within the margin. Agreement between methods doesn't show that they're right.", "quantities": [{"quantity": "the mean solution energy of an extra atom that was put into a void, against its element, in eV", "methods_and_checks": ["Plane-wave PAW DFT, on paths that a learned potential proposed, in cells of 100 to 120 atoms that learned potentials quenched. The other methods are single points on them, and PBEsol's and RPBE's are scaled to their own volumes. This missed its check. It rests on three loose measurements of Cu's activation energy, with a mark of 25% on average. The last probably includes the energy of solution, and our mean top over the element is 58% under it. We found no value that we could use for amorphous Ta–N, Ta–Si–N, Ti–Si–N, W–N or a carbide. In 32 scored cases in metallic glasses the same barrier was on average 53% off, and too low in all. So these single hops' barriers and rates shouldn't be taken for those of long-range diffusion. No solution energy was checked. Sites differ, so in nitrides and carbides a case's mean solution energy has a standard error of about 0.24 eV (34% of its typical size), and its mean barrier one of 0.23 eV (18%). In other hosts those are 0.16 eV (26%) and 0.18 eV (16%)."], "members": [{"member": "amorphous W₄N", "r²SCAN": 1.25, "PBEsol": 1.16, "RPBE": 1.22}, {"member": "amorphous W₂N", "note": "Its record has doubts on 2 of 6 places.", "PBEsol": 0.8, "RPBE": 1.03}, {"member": "amorphous WN", "note": "Its record has doubts on 2 of 6 places.", "r²SCAN": 0.94, "PBEsol": 0.51, "RPBE": 1.1}]}, {"quantity": "the mean barrier of the lowest single hop that was found from where it came to rest, in eV", "methods_and_checks": ["Plane-wave PAW DFT, on paths that a learned potential proposed, in cells of 100 to 120 atoms that learned potentials quenched. The other methods are single points on them, and PBEsol's and RPBE's are scaled to their own volumes. This missed its check. It rests on three loose measurements of Cu's activation energy, with a mark of 25% on average. The last probably includes the energy of solution, and our mean top over the element is 58% under it. We found no value that we could use for amorphous Ta–N, Ta–Si–N, Ti–Si–N, W–N or a carbide. In 32 scored cases in metallic glasses the same barrier was on average 53% off, and too low in all. So these single hops' barriers and rates shouldn't be taken for those of long-range diffusion. No solution energy was checked. Sites differ, so in nitrides and carbides a case's mean solution energy has a standard error of about 0.24 eV (34% of its typical size), and its mean barrier one of 0.23 eV (18%). In other hosts those are 0.16 eV (26%) and 0.18 eV (16%)."], "members": [{"member": "amorphous W₄N", "r²SCAN": 1.79, "PBEsol": 1.78, "RPBE": 1.65}, {"member": "amorphous W₂N", "note": "Its record has doubts on 2 of 6 places.", "r²SCAN": 1.93, "PBEsol": 1.82, "RPBE": 1.78}, {"member": "amorphous WN", "note": "Its record has doubts on 2 of 6 places."}]}, {"quantity": "the mean energy at that hop's top, against the guest's element, in eV", "methods_and_checks": ["Plane-wave PAW DFT, on paths that a learned potential proposed, in cells of 100 to 120 atoms that learned potentials quenched. The other methods are single points on them, and PBEsol's and RPBE's are scaled to their own volumes. This missed its check. It rests on three loose measurements of Cu's activation energy, with a mark of 25% on average. The last probably includes the energy of solution, and our mean top over the element is 58% under it. We found no value that we could use for amorphous Ta–N, Ta–Si–N, Ti–Si–N, W–N or a carbide. In 32 scored cases in metallic glasses the same barrier was on average 53% off, and too low in all. So these single hops' barriers and rates shouldn't be taken for those of long-range diffusion. No solution energy was checked. Sites differ, so in nitrides and carbides a case's mean solution energy has a standard error of about 0.24 eV (34% of its typical size), and its mean barrier one of 0.23 eV (18%). In other hosts those are 0.16 eV (26%) and 0.18 eV (16%)."], "members": [{"member": "amorphous W₄N", "r²SCAN": 3.04, "PBEsol": 2.94, "RPBE": 2.87}, {"member": "amorphous W₂N", "note": "Its record has doubts on 2 of 6 places.", "r²SCAN": 2.91, "PBEsol": 2.61, "RPBE": 2.82}, {"member": "amorphous WN", "note": "Its record has doubts on 2 of 6 places.", "r²SCAN": 2.64, "PBEsol": 2.21, "RPBE": 2.79}], "agreement": {"margin": 0.05, "all methods": {"on_each_member's_sign": {"agree": 3, "disagree": 0}, "on_each_pair's_order": {"agree": 1, "disagree": 0, "too_close_to_tell": 2}}, "PBEsol against r²SCAN": {"on_each_member's_sign": {"agree": 3, "disagree": 0}, "on_each_pair's_order": {"agree": 3, "disagree": 0}, "mean_difference": -0.277, "mean_absolute_difference_as_percent_of_the_mean_size": 9.7, "mean_absolute_difference_in_changes_between_members_as_percent_of_their_mean_size": 82.5}, "RPBE against r²SCAN": {"on_each_member's_sign": {"agree": 3, "disagree": 0}, "on_each_pair's_order": {"agree": 1, "disagree": 0, "too_close_to_tell": 2}, "mean_difference": -0.0367, "mean_absolute_difference_as_percent_of_the_mean_size": 4.8, "mean_absolute_difference_in_changes_between_members_as_percent_of_their_mean_size": 80.0}}}]}